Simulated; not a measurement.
{"material": "amorphous SiO₂/largely crystalline HfO₂ with an oxide layer of Ra", "family": "dipole layers between amorphous silica and largely crystalline hafnia", "design": {"dopant": "Ra", "codopant": null, "share": 50}, "added_cations_1e14_per_cm2": {"Ra": 7.26}, "method": "Learned potentials made this structure. NEP89 quenched the two films, and PET-MAD relaxed them, and then, with every mass set to 25 u, melted the middle of the stack at 5000 K, held it at 3200 K for 4.5 ps, cooled it to 1400 K in 9 ps and then to 100 K, and relaxed it. r²SCAN at 500 eV (PAW, Γ point, dipole correction) then relaxed it for up to 12 steps, towards 0.12 eV/Å. Atoms tagged 0 stayed where the potentials put them, and those tagged 2 moved as one body. The undoped stacks' and crystalline oxides' values were calculated beforehand in the DFT code, with the same PAW files. A threshold shift is the vacuum step of a blank, which is the same stack with a layer of HfO₂, less this stack's.", "check_against_measurements": "This method missed its check: for six elements, differences between mean shifts were 0.32 V off, where 0.25 was allowed and predicting no change gives 0.44. That supports a large change's direction, and not its size. The other quantities are unchecked. No measured shift was compared for Ra.", "limits": "There is no silicon channel, gate metal or fixed charge, and the layer was put at the interface by hand. The potentials have no explicit long-range electrostatics. PET-MAD's energies favour large dipoles more than r²SCAN's do, so it probably exaggerates differences between layers. The slab's free faces can set its gap. The melt's height is fixed by an assumed volume for each oxide, which the added thickness mostly repeats.", "note": "This is one small glass. Its step scatters from glass to glass by 0.6 to 1.2 V, depending on the layer, so only the mean of many is a prediction. A state's shares are as the DFT code divides it among the atoms, and another division would give other shares.", "zero_of_the_shifts": "The blank only adds HfO₂ to HfO₂, which should shift nothing, yet its vacuum step lies 0.26 ± 0.05 V from that of the stack with no layer, for an unknown cause. So the zero of these shifts is unsure by about that much, and those from the blank were mostly more negative than the measured ones.", "threshold_shift_of_all_cells_V": {"mean": -1.057, "standard_error": 0.083, "cells": 127, "mean_from_the_stack_with_no_layer": -0.793}, "r2SCAN": {"vacuum_step_hafnia_less_silica_eV": -1.665, "slab_gap_eV": 3.83, "highest_filled_state_shares": {"O": 0.95, "Si": 0.02, "Hf": 0.01, "Ra": 0.02}, "lowest_empty_state_shares": {"O": 0.51, "Si": 0.01, "Hf": 0.07, "Ra": 0.41}, "threshold_shift_V": 0.005, "largest_force_left_eV_per_angstrom": 0.089, "dopants": {"Ra": {"effective_coordination_number": 5.49, "oxygen_bond_angstrom": 2.807, "share_of_its_oxygens_on_Si": 0.43, "share_of_its_oxygens_on_Hf": 0.57}}, "Si_O_Si_bridges": 44, "oxygens_on_one_Si": 8, "O_O_bonds": 0}, "structure_from_the_learned_potentials": {"cell_angstrom": [10.5, 10.5, 30.0], "elements": "O O O O O O Si O O O O Si O Si O O O O O O Si Si O O O Si O O Si Si O O Si O O O Si Si O O O Si O Si O Si O O O O O Si Si Si O O Si Si O Si O Si O Si O O O Si O O O Si O Hf Hf O O Hf O Hf Hf O O Hf O O Hf O O O O O Hf Hf Hf O O O O O O Hf O Hf O O O Hf O Hf O Hf Hf Hf O O Hf O O O O O O Hf O O O O O O O O Hf O O O Hf Hf O O Hf Hf O O Ra Ra O O Ra Ra Ra O Ra Ra O O O O O Ra", "tags": "0111001010010010101010111001010000101100101101000110011100100100110111011222112211222222211111112221222212221112211111212111122211211221212221111111111111111111", "positions_angstrom": [[5.513, 0.102, 5.515], [9.532, 0.461, 9.596], [0.164, 6.264, 12.147], [6.466, 7.427, 10.343], [1.048, 9.253, 6.278], [4.401, 6.578, 8.403], [4.354, 3.72, 9.652], [0.268, 1.223, 5.473], [7.234, 2.156, 11.685], [9.171, 1.807, 7.46], [7.974, 6.078, 5.345], [6.872, 1.728, 13.29], [6.774, 4.021, 6.324], [9.333, 6.546, 8.087], [8.004, 9.59, 11.428], [2.059, 8.61, 8.592], [10.164, 8.533, 10.714], [5.366, 3.629, 8.405], [9.436, 6.325, 9.685], [2.837, 3.448, 8.965], [5.188, 7.666, 9.34], [8.251, 4.642, 6.124], [2.624, 5.921, 13.047], [8.332, 7.092, 11.994], [2.163, 0.49, 13.342], [6.03, 10.327, 8.529], [4.247, 4.987, 6.361], [6.21, 0.273, 10.055], [10.263, 1.562, 8.612], [2.508, 8.399, 10.12], [8.074, 7.434, 7.532], [4.642, 2.486, 6.106], [9.298, 1.867, 5.839], [9.106, 3.44, 5.402], [10.428, 0.274, 11.982], [2.879, 0.58, 6.014], [5.859, 1.438, 11.115], [1.689, 5.837, 11.725], [4.71, 0.629, 7.988], [7.489, 8.835, 5.418], [4.704, 2.391, 10.577], [4.408, 0.924, 6.398], [2.022, 6.928, 10.595], [1.591, 0.454, 11.859], [7.22, 0.104, 7.475], [2.607, 6.39, 14.696], [5.75, 8.758, 8.292], [9.016, 5.047, 7.513], [2.831, 7.26, 6.458], [1.937, 1.786, 10.998], [2.092, 9.628, 11.072], [1.318, 0.357, 6.394], [1.547, 7.996, 7.184], [1.681, 3.119, 10.086], [1.957, 7.853, 14.933], [1.604, 4.32, 11.189], [7.268, 7.373, 6.099], [4.265, 6.544, 6.781], [5.444, 0.941, 12.647], [5.257, 3.793, 6.793], [1.049, 0.831, 7.931], [7.141, 8.191, 11.656], [5.643, 7.14, 6.138], [7.098, 10.354, 5.863], [4.475, 4.948, 10.643], [4.111, 8.362, 10.327], [0.276, 7.023, 7.467], [9.482, 10.013, 10.878], [4.201, 6.338, 15.038], [0.243, 2.896, 9.38], [8.124, 0.929, 5.201], [9.683, 7.022, 11.102], [2.292, 4.716, 21.162], [0.458, 1.969, 24.368], [0.459, 7.224, 24.366], [5.711, 3.122, 24.79], [4.569, 2.573, 16.329], [4.006, 1.066, 17.446], [9.212, 8.374, 24.791], [9.209, 9.809, 23.262], [0.423, 0.542, 20.72], [9.56, 2.768, 17.821], [2.203, 8.372, 24.792], [7.458, 7.226, 24.371], [7.458, 0.72, 22.782], [3.958, 0.72, 22.779], [2.209, 4.558, 23.269], [5.709, 8.373, 24.799], [9.209, 5.932, 24.74], [4.083, 2.166, 19.267], [5.72, 10.359, 21.046], [2.165, 9.991, 21.132], [5.797, 8.795, 19.488], [0.56, 1.419, 17.307], [7.62, 0.812, 20.642], [10.333, 7.334, 19.383], [7.462, 3.446, 22.975], [3.958, 5.971, 22.784], [0.462, 5.963, 22.787], [7.542, 7.625, 19.305], [0.46, 3.437, 22.977], [3.958, 7.222, 24.371], [5.706, 0.682, 24.736], [2.207, 9.807, 23.261], [5.705, 4.907, 21.065], [0.458, 8.687, 22.968], [2.211, 5.93, 24.741], [5.71, 4.562, 23.265], [5.667, 7.509, 21.029], [3.732, 0.731, 20.66], [6.518, 3.041, 14.135], [5.708, 9.81, 23.267], [9.212, 4.56, 23.268], [7.28, 6.055, 20.638], [7.716, 5.005, 18.904], [9.137, 5.035, 21.11], [2.389, 3.551, 19.357], [5.26, 10.322, 16.625], [2.206, 3.119, 24.797], [7.439, 10.138, 18.966], [3.959, 3.445, 22.98], [0.063, 10.466, 18.748], [2.287, 7.207, 20.479], [4.026, 6.223, 20.61], [3.628, 5.033, 18.977], [9.207, 0.679, 24.735], [3.959, 8.694, 22.982], [0.458, 0.713, 22.783], [4.069, 10.029, 19.093], [9.192, 9.87, 21.046], [7.457, 5.972, 22.787], [0.5, 4.561, 19.265], [9.127, 8.815, 18.778], [9.209, 3.121, 24.794], [5.707, 5.931, 24.739], [1.929, 2.866, 17.511], [7.459, 1.976, 24.364], [0.667, 6.035, 20.686], [7.458, 8.694, 22.98], [2.207, 0.677, 24.733], [3.958, 1.972, 24.365], [8.921, 3.52, 19.549], [4.677, 7.352, 18.692], [7.231, 2.39, 19.576], [5.368, 5.073, 17.176], [7.336, 1.482, 16.508], [9.442, 1.96, 20.786], [7.73, 0.643, 14.085], [5.766, 5.319, 12.736], [10.146, 9.485, 14.476], [10.098, 5.585, 16.852], [9.417, 8.422, 16.917], [2.348, 8.287, 17.916], [2.631, 2.828, 14.541], [6.151, 8.152, 12.873], [1.885, 1.914, 20.461], [2.279, 0.296, 16.818], [10.389, 1.298, 15.556], [1.771, 5.245, 15.485], [4.354, 9.391, 14.222]]}, "structure_after_r2SCAN": {"cell_angstrom": [10.5, 10.5, 30.0], "elements": "O O O O O O Si O O O O Si O Si O O O O O O Si Si O O O Si O O Si Si O O Si O O O Si Si O O O Si O Si O Si O O O O O Si Si Si O O Si Si O Si O Si O Si O O O Si O O O Si O Hf Hf O O Hf O Hf Hf O O Hf O O Hf O O O O O Hf Hf Hf O O O O O O Hf O Hf O O O Hf O Hf O Hf Hf Hf O O Hf O O O O O O Hf O O O O O O O O Hf O O O Hf Hf O O Hf Hf O O Ra Ra O O Ra Ra Ra O Ra Ra O O O O O Ra", "tags": "0111001010010010101010111001010000101100101101000110011100100100110111011222112211222222211111112221222212221112211111212111122211211221212221111111111111111111", "positions_angstrom": [[5.513, 0.102, 5.515], [9.529, 0.457, 9.581], [0.157, 6.251, 12.085], [6.457, 7.401, 10.337], [1.048, 9.253, 6.278], [4.401, 6.578, 8.403], [4.349, 3.722, 9.653], [0.268, 1.223, 5.473], [7.265, 2.175, 11.665], [9.171, 1.807, 7.46], [7.974, 6.078, 5.345], [6.922, 1.746, 13.271], [6.774, 4.021, 6.324], [9.333, 6.546, 8.087], [7.978, 9.56, 11.389], [2.059, 8.61, 8.592], [10.141, 8.519, 10.657], [5.366, 3.629, 8.405], [9.394, 6.31, 9.677], [2.837, 3.448, 8.965], [5.189, 7.664, 9.344], [8.251, 4.642, 6.124], [2.585, 5.884, 13.041], [8.321, 7.091, 12.011], [2.106, 0.513, 13.334], [6.03, 10.327, 8.529], [4.247, 4.987, 6.361], [6.215, 0.291, 10.045], [10.263, 1.562, 8.612], [2.509, 8.403, 10.123], [8.074, 7.434, 7.532], [4.642, 2.486, 6.106], [9.298, 1.867, 5.839], [9.106, 3.44, 5.402], [10.4, 0.242, 11.964], [2.879, 0.58, 6.014], [5.884, 1.459, 11.116], [1.69, 5.826, 11.699], [4.71, 0.629, 7.988], [7.489, 8.835, 5.418], [4.727, 2.4, 10.563], [4.408, 0.924, 6.398], [2.049, 6.922, 10.58], [1.56, 0.446, 11.849], [7.22, 0.104, 7.475], [2.556, 6.403, 14.677], [5.75, 8.758, 8.292], [9.016, 5.047, 7.513], [2.831, 7.26, 6.458], [1.9, 1.757, 10.954], [2.075, 9.621, 11.074], [1.318, 0.357, 6.394], [1.547, 7.996, 7.184], [1.674, 3.111, 10.073], [2.058, 7.929, 14.872], [1.591, 4.307, 11.169], [7.268, 7.373, 6.099], [4.265, 6.544, 6.781], [5.477, 0.98, 12.648], [5.257, 3.793, 6.793], [1.049, 0.831, 7.931], [7.115, 8.169, 11.66], [5.643, 7.14, 6.138], [7.098, 10.354, 5.863], [4.432, 4.964, 10.62], [4.113, 8.399, 10.295], [0.276, 7.023, 7.467], [9.456, 9.992, 10.857], [4.131, 6.201, 15.042], [0.234, 2.909, 9.353], [8.124, 0.929, 5.201], [9.651, 7.025, 11.089], [2.122, 4.783, 21.156], [0.282, 2.083, 24.361], [0.283, 7.338, 24.359], [5.535, 3.236, 24.783], [4.486, 2.489, 16.314], [3.908, 1.045, 17.479], [9.036, 8.487, 24.784], [9.033, 9.923, 23.255], [0.235, 0.613, 20.703], [9.364, 2.827, 17.831], [2.027, 8.485, 24.785], [7.282, 7.339, 24.364], [7.282, 0.834, 22.775], [3.782, 0.833, 22.773], [2.033, 4.672, 23.262], [5.533, 8.487, 24.792], [9.033, 6.045, 24.733], [3.896, 2.207, 19.255], [5.552, 10.446, 21.038], [1.97, 10.085, 21.168], [5.61, 8.878, 19.419], [0.43, 1.519, 17.337], [7.441, 0.882, 20.616], [10.156, 7.406, 19.389], [7.286, 3.56, 22.968], [3.783, 6.085, 22.777], [0.286, 6.076, 22.78], [7.372, 7.732, 19.315], [0.284, 3.55, 22.97], [3.782, 7.336, 24.364], [5.53, 0.796, 24.729], [2.031, 9.921, 23.254], [5.546, 5.008, 21.07], [0.282, 8.8, 22.961], [2.035, 6.043, 24.734], [5.534, 4.676, 23.258], [5.478, 7.626, 21.008], [3.542, 0.792, 20.651], [6.629, 3.058, 14.146], [5.532, 9.924, 23.26], [9.036, 4.674, 23.262], [7.115, 6.156, 20.613], [7.56, 5.109, 18.899], [8.956, 5.117, 21.123], [2.222, 3.635, 19.321], [5.172, 10.199, 16.856], [2.031, 3.232, 24.791], [7.314, 10.234, 18.951], [3.783, 3.559, 22.973], [-0.107, 10.519, 18.737], [2.124, 7.255, 20.423], [3.874, 6.308, 20.527], [3.51, 5.052, 18.951], [9.032, 0.793, 24.728], [3.784, 8.807, 22.975], [0.282, 0.826, 22.776], [3.825, 10.04, 19.159], [9.021, 9.954, 21.079], [7.282, 6.086, 22.78], [0.329, 4.644, 19.264], [8.972, 8.876, 18.737], [9.033, 3.235, 24.788], [5.531, 6.045, 24.732], [1.718, 3.026, 17.478], [7.283, 2.09, 24.357], [0.498, 6.109, 20.663], [7.282, 8.807, 22.973], [2.031, 0.791, 24.726], [3.782, 2.086, 24.358], [8.735, 3.593, 19.542], [4.522, 7.378, 18.696], [7.047, 2.476, 19.588], [5.278, 4.988, 17.144], [7.272, 1.462, 16.478], [9.27, 2.037, 20.77], [7.753, 0.625, 14.038], [5.678, 5.325, 12.776], [10.143, 9.586, 14.471], [9.926, 5.621, 16.875], [9.28, 8.451, 16.9], [2.153, 8.319, 17.851], [2.37, 2.883, 14.631], [6.1, 8.146, 12.855], [1.683, 1.968, 20.383], [2.147, 0.39, 16.852], [10.314, 1.42, 15.578], [1.57, 5.374, 15.451], [4.339, 9.449, 14.251]]}, "run_times": ["melt and quench of 2 cells with the learned potential PET-MAD, 64 runs (160 atoms): 1,939 to 7,159 s each on 4 vCPUs (AMD EPYC, Intel Xeon).", "r²SCAN relaxation, 127 runs (160 atoms): 325 to 2,593 s each on 16 vCPUs (AMD EPYC, Intel Xeon).", "HSE06 single point, 4 runs (160 atoms): 514 to 801 s each on 16 vCPUs (AMD EPYC, Intel Xeon)."]}